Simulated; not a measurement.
{"formula": "Tl2IBr", "space_group": "P4/mmm", "property": "refractive index and optical absorption", "method": {"name": "r²SCAN+rVV10 by independent particles, moved to HSE06's gap, without excitons, local fields, phonons or spin–orbit coupling", "program": "dft", "known_error": "In our tests on 54 crystals with direct gaps over 1.2 eV, it missed the refractive index measured below the gap by 3% on average, while Abbe numbers were about a quarter too high, and absorption near the edge was often only half the measured."}, "notes": ["If p, d or f levels of Tl and I form a band edge, spin–orbit coupling mixes them, which can brighten a weak or forbidden transition, though not one that parity forbids, and can shrink the spread between polarisations.", "The onsets share the error of HSE06's gap. In our tests on ten halides of Tl or Pb, HSE06 without spin–orbit coupling missed the measured gap by 0.3 eV on average, either way.", "In our tests on five halides of Tl or Pb, HSE06's gap with the coupling was 0.4 to 1.0 eV narrower than the measured one.", "The remaining notes are on the crystal's structure and ground state.", "Without spin–orbit coupling, the gap in r²SCAN+rVV10 of a halide of Tl or Pb is typically about 10% too narrow.", "With spin–orbit coupling a gap in r²SCAN+rVV10 is usually too narrow, so it needn't be nearer the real one than the gap without."], "caution": "Some of these results are doubtful; see the notes after them.", "structure": {"cell": {"a": 4.806, "c": 6.802}, "sites": [["Tl", "1a", 0, 0, 0], ["Tl", "1d", 0.5, 0.5, 0.5], ["I", "1b", 0, 0, 0.5], ["Br", "1c", 0.5, 0.5, 0]], "relaxed_in": "r²SCAN+rVV10", "starting_structure": "a calculated one from the Open Quantum Materials Database"}, "values": {"refractive_index_at_long_wavelengths": 2.3, "electronic_permittivity": 5.3, "refractive_index_at_589_nm": 2.47, "refractive_index_at_589_nm_by_polarisation": {"across c": 2.47, "along c": 2.46}, "birefringence_at_long_wavelengths": 0.008, "birefringence_at_589_nm": 0.012, "abbe_number": null, "onset_of_direct_absorption_at_1_per_μm_eV": 2.81, "onset_above_band_gap_eV": 0.5, "onset_of_direct_absorption_at_10_per_μm_eV": 3.57, "direct_absorption_at_589_nm_per_μm": 0, "efficiency_of_an_ideal_solar_cell_0.5_μm_thick_by_direct_absorption_percent": 7.2}, "measured": ["Measured on Tl2BrI (phase not stated): refractive index 2.567 (at 589 nm)."], "ground_state": {"method": "r²SCAN+rVV10", "program": "dft", "energy_above_hull_meV_per_atom": 46, "magnetic_order": "none"}, "notes_on_the_results": {"notes": ["Every transition is moved up by 0.38 eV, which makes the least direct gap 2.31 eV, as in HSE06. That is also its band gap.", "The transition across r²SCAN+rVV10's least direct gap, at R, is weak: its Kane energy 2|p|²/m is 0.11 eV, as a mean over polarisations (0.00 across c and 0.34 along c). The first transition at that point whose mean Kane energy is 1 eV or more lies 0.45 eV higher.", "Direct absorption that is under 1 per μm, but can still matter in a thick piece, begins at the least direct gap of 2.31 eV.", "Some polarisation reaches 1 per μm at 2.79 eV, and at 2.96 eV all of them do, a spread of 0.17 eV. By axis, it is first reached at 2.79 eV across c and 2.96 eV along c.", "Up to 9 eV, the mean ε₂, smoothed by 0.1 eV, has a peak of 13 at 4.8 eV.", "The mean index rises by 0.1584 from 656 to 486 nm, for an Abbe number of 9.3, which doesn't count, since the crystal absorbs at or near those wavelengths.", "Sunlight (AM1.5G) offers 8.9 mA/cm² above the band gap of 2.31 eV, of which a film 500 nm thick on a mirror, with no reflection at its front, absorbs 3.9. With only the radiative loss of a perfect absorber with that gap, a film's efficiency would be 7.2%.", "Spin–orbit coupling, which is left out, narrows the least direct gap by 0.34 eV, and may move the onsets by as much. The absorption at 589 nm could then be much stronger. A solar cell's efficiency could be far from this one.", "The remaining notes are on the crystal's structure and ground state.", "Another structure of this formula, one from Alexandria in space group R-3m, lies 18 meV per atom below the crystal."]}, "run_times": {"this_property": ["HSE06 single point (4 atoms, 64 k-points): 6 s on 16 vCPUs (Intel Xeon).", "r²SCAN+rVV10 single point with independent-particle optics (4 atoms, 96 k-points, 48-point k-mesh for the optics, 52 bands, k·p interpolation between the k-points): 35 s on 4 vCPUs (Intel Xeon).", "r²SCAN+rVV10 single point with independent-particle optics (4 atoms, 96 k-points, 1 k-point for the optics, 10 empty bands): 12 s on 4 vCPUs (Intel Xeon).", "Together these used 4.7 vCPU-minutes."]}}